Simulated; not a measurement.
{"formula": "CdIn2Te4", "space_group": "I-4", "property": "core-level shift in X-ray photoemission", "of": {"line": "Te 3d", "reference": "NiTe₂, in space group 164"}, "method": {"name": "r²SCAN without spin–orbit coupling, with a core electron taken out of one atom in a supercell of 56 atoms, and the valence electrons relaxed (ΔSCF). Our own script subtracts the reference crystal's result", "program": "VASP 6.6.1, with our DFT code and pydefect 0.10.1 for a charged supercell's images", "known_error": "In our tests on 31 lines of mostly covalent crystals with a gap and no oxygen or halogen, it missed the measured shifts by 0.3 eV on average, usually too high, and by about 0.9 in diamond, AlN and ZnS, while in ionic oxides most shifts were about 1 eV too high."}, "notes": ["The hole leaves the supercell charged. The screening part includes a correction of +0.19 eV for its periodic images, with the electrons' permittivity of 8.4 to 8.5 that our DFT code gives in r²SCAN.", "Counted from the valence band's top, as the known error's measurements of such crystals are too, a shift tells as much of that top as of the atom's charge. Counted from the Fermi level, as most spectra are, the line would lie higher by up to that top's real distance from the conduction band. The top is r²SCAN's, whose error differs between kinds of state, so a small shift between two crystals with unlike tops may be the functional's.", "If the valence band's top is mainly of the p states of Te, spin–orbit coupling would raise it, and the shift with it, by tenths of an eV.", "A positive shift is a higher binding energy than the reference's. The initial-state part is from the level's depth in the ground state, and the screening part is positive where the hole is screened less well than in the reference. Satellites, vibrations and surfaces are left out.", "The level's depth is from the crystal's own cell, and the screening part from two runs of the supercell with the same settings, with the hole and without. There the hole's atom is a species of its own, and the others may have softer PAW files.", "The reference was calculated at its measured structure.", "The remaining notes are on the crystal's structure and ground state.", "The gap in r²SCAN+rVV10 is typically 20 to 30% too narrow, by our tests.", "With spin–orbit coupling a gap in r²SCAN+rVV10 is usually too narrow, so it needn't be nearer the real one than the gap without."], "structure": {"cell": {"a": 6.292, "c": 12.475}, "sites": [["Cd", "2a", 0, 0, 0], ["In", "2b", 0, 0, 0.5], ["In", "2c", 0, 0.5, 0.25], ["Te", "8g", 0.2236, 0.2721, 0.6376]], "relaxed_in": "r²SCAN+rVV10", "starting_structure": "a measured one from the Crystallography Open Database"}, "values": {"binding_energy_from_the_valence_band_top_eV": 572.11, "binding_energy_shift_eV": -0.51, "initial_state_part_eV": -1.34, "screening_part_eV": 0.83, "counted_from": "the valence band's top", "reference_counted_from": "the Fermi level"}, "ground_state": {"method": "r²SCAN+rVV10", "program": "our DFT code", "energy_above_hull_meV_per_atom": 0, "magnetic_order": "none"}, "run_times": {"this_property": ["Our DFT code, r²SCAN DFPT permittivity and Born charges with their ground state (7 atoms, 75 k-points, 6×6×6 k-mesh for the density and further k-points of its own for the field's response): 34 s on 16 vCPUs (AMD EPYC).", "pydefect, image-charge correction: 2 s on 4 vCPUs (AMD EPYC).", "Its runs, timed or not, include those on its reference."]}}